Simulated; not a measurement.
{"material": "R-3c AlF₃(10-14) on Fm-3m Ir(110)", "what": "A dielectric film's permittivity, and the inverse capacitance of its ideal interface, calculated in r²SCAN+rVV10", "check_against_measurements": "The interface capacitance from this method failed its check against measurements, so it is only an ideal, abrupt interface's and shouldn't be taken for a real device's. On six measured capacitors it did worse than guessing, being about 60 m²/F too low for two of amorphous Al₂O₃, for which sapphire stood in, and from 7 too low to 9 too high for the others. The permittivities were far better than guessing, but also missed the bars that were set beforehand: the static one through a few crystals with soft modes, and the electronic one narrowly.", "cell": {"method": "Both lattices are from r²SCAN+rVV10 in VASP, and the electrode is strained to fit the film. This is the pair's smallest fit, whose faces needn't be those that would grow. The learned potential PET-MAD, with D3's dispersion, relaxed 32 placings and chose the endings and how the two lie. r²SCAN+rVV10 in our DFT code then relaxed the stack to 0.01 eV/Å, within any symmetry that it nearly had, and with the electrode's last 3 Å held where that potential left it. The DFT runs have no spin. It wasn't searched for unstable modes, and nothing tests whether the two would react.", "film": {"bulk_lattice_lengths_A": [4.795, 4.795, 12.48], "atoms": 72, "thickness_between_outer_atoms_A": 22.1, "plane_at_the_interface_before_relaxing": "2 F"}, "electrode": {"bulk_lattice_lengths_A": [3.833, 3.833, 3.833], "atoms": 24, "thickness_between_outer_atoms_A": 9.1, "plane_at_the_interface_before_relaxing": "3 Ir", "strain_in_the_plane": "+4.3% and +2.2%"}, "shortest_distance_across": "2.13 Å, from the electrode's Ir to the film's F"}, "definitions": "The permittivity is along the film's normal. For a film of thickness t, 1/C per area is t/(ε ε₀) plus this one interface's inverse capacitance, and a capacitor's other interface adds its own. t counts from where the film would begin if all its atoms had the density of its middle, and each Å by which that plane is moved into the film adds 11.29/ε m²/F. A negative value only means that the film acts thinner than t. The added oxide thickness is the same quantity in Å of SiO₂. The electrode's imperfect screening is included. A small part of that, the Fermi level's rise within its bands, was worked out from its levels outside the program. Here t counts from 1.36 Å above the electrode's highest atom. Our DFT code's own output counts t from the input's dielectric_boundary, midway between the two sides, and lacks that small part, so it prints another value.", "with_relaxed_ions": {"method": "r²SCAN+rVV10, on 6×4 k-points with 0.15 eV of Gaussian smearing. A charged sheet over the film draws in 3×10¹² electrons per cm², and the values come from a straight line through the potential's change in the film. The ions relax in its field, at 0 K, with the film free along its normal and in shear but clamped in its plane. Constant forces cancel those that the first relaxation left.", "program": "Our DFT code (PAW, 500 eV)", "known_error": "The permittivity was a median of 4% from measurements at room temperature, on 39 crystals, but four of the five measured above 30 came out 18 to 110% too high. The inverse capacitance failed its check, and in trials on about 40 stacks a thicker film, a tighter relaxation or an electrode's finer k-mesh moved it by up to 0.8 m²/F, but for one that then fell into another structure.", "warnings": ["Some of these results are doubtful; see the notes after them."], "errors_from_the_lines_bend_and_any_leak_alone": {"permittivity": 0.06, "inverse_capacitance_m2_per_F": 0.3}, "static_permittivity": 4.99, "inverse_interface_capacitance_m2_per_F": -5.8, "added_oxide_thickness_A": -2.0, "notes_on_the_results": {"warnings": ["The gate stack's results may be inaccurate because the permittivity varies by 1.2% near the middle of the film. Use a thicker film of one material.", "Relaxing the ions changes the inverse capacitance by 5 m²/F. So large a step can come from a soft shift of the whole film, which depends on this cell's own bonding."]}}, "with_frozen_ions": {"method": "r²SCAN+rVV10, on 6×4 k-points with 0.15 eV of Gaussian smearing. A charged sheet over the film draws in 3×10¹² electrons per cm², and the values come from a straight line through the potential's change in the film. The ions are frozen.", "program": "Our DFT code (PAW, 500 eV)", "known_error": "The permittivity was 5% too high on average, against 36 measured crystals. This inverse capacitance wasn't compared with measurements. A k-mesh twice as fine moved it by up to 0.3 m²/F on ten electrodes. VASP repeated it within 0.5 on five of the six stacks that had a value in both codes.", "errors_from_the_lines_bend_and_any_leak_alone": {"permittivity": 0.002, "inverse_capacitance_m2_per_F": 0.06}, "electronic_permittivity": 1.99, "inverse_interface_capacitance_m2_per_F": -0.8, "added_oxide_thickness_A": -0.3}, "bulk_crystal": {"method": "The dielectric response of the film's bulk crystal in r²SCAN+rVV10, along the film's normal, at 0 K and in a fixed cell", "program": "our DFT code", "known_error": "Against measurements, the electronic value was 5% too high on average (41 crystals). The static one was a median of 5% off (43), but up to 60% too high where a mode is soft, and over three times too high in rutile.", "pressure_at_this_lattice_GPa": 0.3, "static_permittivity": 4.94, "electronic_permittivity": 1.98}, "structure": {"about": "As relaxed above. The first 72 atoms are the film's.", "cell_in_the_plane_A": [[4.795, 0.0], [0.0, 6.925]], "symbols": "F F Al Al F F F F F F Al Al F F F F F F Al Al F F F F F F Al Al F F F F F F Al Al F F F F F F Al Al F F F F F F Al Al F F F F F F Al Al F F F F F F Al Al F F F F Ir Ir Ir Ir Ir Ir Ir Ir Ir Ir Ir Ir Ir Ir Ir Ir Ir Ir Ir Ir Ir Ir Ir Ir", "positions_A": "0.78 1.61 38.96; 3.78 5.07 38.97; 4.60 4.82 37.56; -0.06 1.36 37.56; 0.37 6.53 37.50; 4.17 3.07 37.49; 3.20 0.93 36.72; 1.34 4.39 36.72; 3.68 5.11 36.09; 0.87 1.64 36.09; 2.31 1.18 35.15; 2.24 4.64 35.15; 2.77 2.92 35.13; 1.77 6.38 35.13; 0.78 4.22 34.20; 3.76 0.76 34.19; 1.36 1.43 33.63; 3.19 4.90 33.63; 4.65 4.48 32.67; 4.69 1.02 32.66; 0.36 6.21 32.67; 4.18 2.75 32.67; 3.23 0.61 31.68; 1.31 4.07 31.68; 3.72 4.74 31.16; 0.83 1.28 31.15; 2.28 0.87 30.17; 2.27 4.33 30.18; 2.76 2.60 30.17; 1.78 6.06 30.18; 0.82 3.92 29.19; 3.72 0.46 29.18; 1.32 1.13 28.66; 3.22 4.60 28.67; 4.67 4.19 27.68; 4.67 0.72 27.67; 0.37 5.92 27.68; 4.18 2.45 27.67; 3.23 0.31 26.67; 1.33 3.77 26.70; 3.72 4.45 26.17; 0.83 0.99 26.17; 2.27 0.58 25.17; 2.28 4.04 25.19; 2.76 2.31 25.17; 1.78 5.77 25.18; 0.82 3.63 24.22; 3.71 0.17 24.17; 1.31 0.84 23.66; 3.23 4.30 23.68; 4.68 3.89 22.70; 4.66 0.43 22.66; 0.37 5.63 22.68; 4.19 2.17 22.67; 3.21 6.94 21.67; 1.37 3.49 21.76; 3.75 4.16 21.18; 0.81 0.68 21.15; 2.25 0.27 20.14; 2.30 3.73 20.23; 2.77 2.00 20.19; 1.79 5.45 20.17; 0.78 3.25 19.38; 3.73 6.83 19.21; 1.28 0.53 18.61; 3.23 3.96 18.68; -0.04 3.52 17.85; 4.59 6.98 17.62; 0.40 5.25 17.79; 4.11 1.86 17.61; 3.14 6.26 16.89; 1.41 3.15 16.98; 4.69 2.86 6.00; 2.29 2.86 7.11; 4.69 2.86 8.56; 2.30 2.85 9.87; 4.69 2.86 11.18; 2.29 2.88 12.52; 4.67 2.88 13.95; 2.29 2.78 15.08; 1.50 5.16 6.00; 3.89 5.17 7.11; 1.49 5.17 8.56; 3.89 5.16 9.87; 1.50 5.16 11.17; 3.88 5.17 12.51; 1.50 5.16 13.93; 3.94 5.24 15.09; 3.09 0.55 6.00; 0.70 0.55 7.11; 3.09 0.55 8.56; 0.70 0.55 9.85; 3.09 0.55 11.17; 0.68 0.54 12.45; 3.12 0.59 13.89; 0.76 0.53 15.07"}, "run_times": ["structure search with the learned potential PET-MAD and D3 (96 atoms): 321 s on 16 vCPUs (Intel Xeon).", "r²SCAN+rVV10 relaxation of the stack in our DFT code (96 atoms): 824 s on 16 vCPUs (Intel Xeon).", "r²SCAN+rVV10 gating of the stack with frozen ions in our DFT code (96 atoms): 454 s on 16 vCPUs (AMD EPYC).", "r²SCAN+rVV10 gating of the stack with relaxed ions in our DFT code (96 atoms): 1,686 s on 32 vCPUs (AMD EPYC).", "r²SCAN+rVV10 dielectric response of the bulk crystal in our DFT code (8 atoms): 24 s on 16 vCPUs (AMD EPYC)."]}